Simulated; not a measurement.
{"film": "silicon-rich hydrogenated amorphous silicon nitride (SiN:H) with 13% H", "guest": "Mn", "charge": "+1", "method": "Plane-wave PAW DFT in our DFT code, at Γ, in fixed periodic cells with one added atom of the guest. Many starts were proposed by a learned potential, and r²SCAN found every structure here, with a cutoff of 330 eV, coarse grids and a held total spin. Energies are single points at those structures, with a free spin and the program's search for lower electronic states, in r²SCAN, r²SCAN+rVV10 and PBEsol at 570 eV, and in HSE06 and DD-PBE0 at 510 eV. (The cutoffs are smooth, and the program's warnings quote their upper ends, 10% higher.) Another method may prefer another site, spin or path than r²SCAN's. DD-PBE0 is PBE0 with 1/ε∞ of exact exchange, here 0.25. A full shell with a wide gap was tested for a magnetic state only in r²SCAN. There is no spin–orbit coupling, and no thermal or zero-point term. A cell's highest filled and lowest empty Kohn–Sham levels are given where they lie at the guest, shifted for its images, which can put them outside the gap.", "cells": "The film is modelled by 5 periodic cells, with no surface, which were chosen from 12 for a low energy and a wide gap. Each was built from chosen groups, with no dangling bond, by Wooten, Winer and Weaire's bond switching on our own rough springs, at a chosen 2.6 g/cm³, so its chemistry is assumed, and a deposited film has more defects. The learned potential PET-MAD-S 1.6 then relaxed each, with or without a brief anneal, and kept whichever of 50 or more local disturbances lowered it, and r²SCAN+rVV10 relaxed it to zero stress. This record uses 2 of them.", "check_against_measurements": "This film and charge haven't been checked. In the method's main check, which it missed, singly charged ions' barriers in SiO₂ and As₂Se₃ were about a quarter too low. Six looser comparisons were from 56% too low to 31% too high, and four disputed or doubtful measurements were missed by factors of 2 to 9.", "known_errors": "Cells' barriers scatter by a median 21% of their mean. A missed chain leaves a barrier too high, and a missed site too low. Searched twice as hard from another seed, 11 barriers under 2.8 eV moved by a mean of 7% (37% at worst). Higher ones are usually too high: 11 moved by a mean of 12% (39% at worst), mostly downwards. The RPA, at r²SCAN's structures, differed from 113 full shells' barriers by a mean of 4%, and VASP's r²SCAN from 14 barriers by 1%. In cells four times as large, 9 barriers at charge +1 moved by a mean of 1.4%, and 3 other saddles weren't found again. Real films have rarer and deeper traps, and other defects, than a few small cells do.", "film_alone": {"atoms_in_a_cell": {"Si": 52, "N": 56, "H": 16}, "density_g_per_cm3": 2.63, "r²SCAN_permittivity_at_Γ_as_a_median_of_three_cells": {"static": 7.06, "optical": 4.07}, "gap_at_Γ_eV": {"r²SCAN": 2.62, "r²SCAN+rVV10": 2.59, "PBEsol": 2.21, "HSE06": 3.29, "DD-PBE0": 4.03}, "flaws_summed_over_these_cells": {"Si with 3 bonds": 2}}, "definitions": "A cell's barrier is the highest top on the lowest chain of hops found that takes the guest from its lowest site to a site at least 10 Å away, and counts from the lowest site. The search, in r²SCAN, pulled the guest from the low sites in many directions, ran elastic bands between some of them, converged the saddles that mattered, and relaxed to both sides of each. The other methods were run only at the first site and r²SCAN's one or two highest tops, so they can miss their own highest. It's that atom's own barrier, with no field and no other defect. The charge is the whole cell's, and the barrier has no correction for its images. The film's strain energy is that of its atoms as they stand, with the guest taken away, over the untouched film. Its lasting change compares the last site with the first, each emptied and relaxed. Two of the film's atoms count as bonded up to 0.33 Å over their covalent radii's sum, unless both are Si, Ge, B or P and they share two or more N, O or C neighbours. A bond is listed as broken or made only if their distance also changes by over 0.5 Å, and a metal's contacts with metals, Si or Ge aren't listed.", "this_charge's_mean_energy_over_the_stablest_at_mid-gap_eV": {"r²SCAN": 0.63, "HSE06": 0.63}, "mean_barrier_eV": {"r²SCAN": 2.42, "r²SCAN+rVV10": 2.43, "PBEsol": 2.74, "HSE06": 1.92, "DD-PBE0": 1.94}, "methods_spread_percent_of_r²SCAN's": 34, "methods_agree_on_the_cells'_order": true, "rates": {"about": "log₁₀ of the rate a second of such a move, from each method's mean barrier, with an assumed prefactor of 10¹³ a second, no field, and the film and the charge unchanged. An error of 0.2 eV is 1.5 powers of ten at 400 °C.", "100 °C": {"r²SCAN": -19.7, "r²SCAN+rVV10": -19.8, "PBEsol": -24.0, "HSE06": -12.9, "DD-PBE0": -13.2, "r²SCAN's_slowest_and_fastest_cells": [-31.9, -7.5]}, "400 °C": {"r²SCAN": -5.1, "r²SCAN+rVV10": -5.2, "PBEsol": -7.5, "HSE06": -1.4, "DD-PBE0": -1.5, "r²SCAN's_slowest_and_fastest_cells": [-11.9, 1.6]}}, "by_cell": {"cell 1": {"search": "6 paths that a learned potential proposed, 359 pulls (11 of them drawing together atoms of the film that had lost a bond) and 20 bands met 178 sites and 54 converged saddles, in 19,326 force calls, of which the last 4,544 gained little or nothing. It had gone on from a lower site that was found after it first ended.", "barrier_eV": {"r²SCAN": 1.52, "r²SCAN+rVV10": 1.54, "PBEsol": 1.42, "HSE06": 1.36, "DD-PBE0": 1.36}, "r²SCAN": {"lowest_site": {"film's_bonds_changed": {"broken": {"Si–N": 2}, "made": {"Si–N": 1}}, "neighbours_Å": "N 2.02, H 2.02, H 2.04, N 2.42, Si 2.53", "cell's_moment_μB": 4.0, "guest's_Hirshfeld_moment_μB": 4.22, "lowest_empty_level": {"over_the_film's_valence_edge_eV": 0.36, "share_on_the_guest": 0.18}, "film's_strain_energy_eV": 2.42, "atoms_within_3.6_Å_of_the_guest_xyz": "N -0.74 -0.95 -1.62; H 0.80 1.54 1.03; H 1.78 -0.42 -0.90; N 0.50 -2.37 0.14; Si -2.05 -0.35 1.43; Si 1.99 -1.89 -0.67; Si -0.93 -2.55 -0.98; H 2.37 1.40 -1.30; Si -3.24 0.62 -0.31; Si -0.72 -0.45 -3.23; Si 1.16 2.95 1.70"}, "highest_top": {"distance_from_the_lowest_site_Å": 4.5, "film's_bonds_changed_since_then": {"broken": {"Si–N": 1}, "made": {"Si–N": 2}}, "neighbours_Å": "H 1.64, N 2.07, N 2.61, Si 2.69", "cell's_moment_μB": 4.0, "guest's_Hirshfeld_moment_μB": 3.85, "highest_filled_level": {"over_the_film's_valence_edge_eV": -0.33, "share_on_the_guest": 0.44}, "lowest_empty_level": {"over_the_film's_valence_edge_eV": 1.59, "share_on_the_guest": 0.58}, "film's_strain_energy_eV": 1.57, "atoms_within_3.6_Å_of_the_guest_xyz": "H -1.52 -0.55 0.22; N 0.79 0.45 -1.86; Si -2.21 0.93 -0.33; H 0.89 -0.51 -2.24; H -0.74 -1.37 2.00; N 1.00 0.53 2.35; Si 2.36 0.26 1.28; Si -0.59 -0.11 2.74; N 2.40 1.48 0.08; N 2.45 -1.40 0.76; Si -0.70 0.99 -2.72; N -2.19 0.54 -1.99; Si 2.50 0.95 -1.59; H 0.25 -1.74 -2.63; H -2.09 2.39 -0.06; N -2.03 0.85 2.48"}, "hops": [{"top_eV": 1.15, "neighbours_at_the_top_Å": "H 1.94, N 2.18, N 2.29, Si 2.81", "next_site_eV": 0.61, "neighbours_there_Å": "H 1.89, H 2.11, N 2.15, N 2.40, Si 2.51", "guest_moves_Å": 0.2, "film's_largest_move_Å": 1.1, "lesser_sites_passed": 1}, {"top_eV": 1.22, "neighbours_at_the_top_Å": "H 1.70, H 1.85, H 2.27, N 2.68", "next_site_eV": 0.28, "neighbours_there_Å": "N 2.15, N 2.21, N 2.32, N 2.54", "guest_moves_Å": 3.6, "film's_largest_move_Å": 2.0, "lesser_sites_passed": 2}, {"top_eV": 1.52, "neighbours_at_the_top_Å": "H 1.64, N 2.07, N 2.61, Si 2.69", "next_site_eV": 0.69, "neighbours_there_Å": "H 2.06, H 2.07, N 2.14, N 2.21", "guest_moves_Å": 4.1, "film's_largest_move_Å": 1.2, "lesser_sites_passed": 7}, {"top_eV": 1.34, "neighbours_at_the_top_Å": "H 1.84, H 1.85, N 2.15", "next_site_eV": 0.37, "neighbours_there_Å": "N 2.10, N 2.14, H 2.29, N 2.29, N 2.46", "guest_moves_Å": 6.3, "film's_largest_move_Å": 0.6, "lesser_sites_passed": 5}, {"top_eV": 1.34, "neighbours_at_the_top_Å": "N 2.03, N 2.27, N 2.52", "next_site_eV": 0.17, "neighbours_there_Å": "N 1.92, N 2.24, N 2.39, Si 2.50", "guest_moves_Å": 4.1, "film's_largest_move_Å": 1.7, "lesser_sites_passed": 3}, {"top_eV": 0.85, "neighbours_at_the_top_Å": "H 1.77, N 2.26, N 2.27, Si 2.46", "next_site_eV": 0.48, "neighbours_there_Å": "H 1.71, H 2.05, N 2.13, N 2.29", "guest_moves_Å": 3.8, "film's_largest_move_Å": 0.7, "lesser_sites_passed": 1}], "film's_bonds_changed_at_the_end": {"broken": {"Si–N": 1}, "made": {"Si–N": 2}}, "lasting_change_in_the_film_eV": -1.54}}, "cell 2": {"search": "11 paths that a learned potential proposed, 670 pulls (259 of them drawing together atoms of the film that had lost a bond) and 21 bands met 283 sites and 57 converged saddles, in 29,005 force calls, of which the last 14,490 gained little or nothing.", "barrier_eV": {"r²SCAN": 3.33, "r²SCAN+rVV10": 3.32, "PBEsol": 4.05, "HSE06": 2.49, "DD-PBE0": 2.52}, "r²SCAN": {"lowest_site": {"film's_bonds_changed": {"broken": {"Si–Si": 1, "Si–N": 1, "Si–H": 1}, "made": {"Si–H": 1}}, "neighbours_Å": "H 1.64, H 1.65, N 2.09, Si 2.24, Si 2.35, Si 2.53", "cell's_moment_μB": 0, "lowest_empty_level": {"over_the_film's_valence_edge_eV": 1.37, "share_on_the_guest": 0.25}, "film's_strain_energy_eV": 3.51, "atoms_within_3.6_Å_of_the_guest_xyz": "H -0.84 0.23 -1.39; H -0.79 1.44 0.17; N 1.47 1.00 -1.10; Si -0.28 1.35 1.71; Si -1.88 -0.87 -0.77; Si 1.53 -1.47 0.72; Si -0.85 -1.52 1.59; Si 0.37 -2.09 -1.37; Si 2.03 1.51 0.36; Si 1.36 0.43 -2.71; N 0.54 -2.55 1.61; N 1.13 2.36 1.61; N -1.41 -2.40 -1.40; N 0.84 -1.25 -2.81; H -1.95 -2.37 1.06"}, "highest_top": {"distance_from_the_lowest_site_Å": 7.6, "film's_bonds_changed_since_then": {"broken": {"Si–H": 1}, "made": {"Si–Si": 1, "Si–N": 1, "Si–H": 1}}, "neighbours_Å": "H 1.59, N 1.97, N 2.09, N 2.16, Si 2.22, N 2.58, Si 2.65", "cell's_moment_μB": 4.0, "guest's_Hirshfeld_moment_μB": 3.25, "highest_filled_level": {"over_the_film's_valence_edge_eV": 0.38, "share_on_the_guest": 0.47}, "lowest_empty_level": {"over_the_film's_valence_edge_eV": 1.54, "share_on_the_guest": 0.46}, "film's_strain_energy_eV": 1.17, "atoms_within_3.6_Å_of_the_guest_xyz": "H 0.80 1.24 0.62; N 0.17 -1.55 1.20; N -0.38 1.00 -1.79; N 1.56 -1.00 -1.10; Si -1.77 0.05 -1.34; Si 0.82 1.89 -0.89; Si 1.67 -1.91 0.36; Si 0.04 -0.41 2.54; N -1.13 0.79 2.18; Si -2.41 0.02 1.11; H 1.14 -1.44 -1.91; Si 2.48 0.46 -1.47; Si -1.26 -2.63 1.26; N -1.74 -1.42 -2.33; N 1.60 0.01 2.93; N -2.48 -1.56 1.87; N 0.24 3.47 -0.79; N 3.04 -1.40 1.24"}, "hops": [{"top_eV": 1.62, "neighbours_at_the_top_Å": "H 1.65, H 1.68, N 2.08, H 2.29, Si 2.34, Si 2.39, Si 2.50", "next_site_eV": 0.79, "neighbours_there_Å": "H 1.59, H 1.67, H 1.67, N 2.13, Si 2.18, Si 2.55, Si 2.60", "guest_moves_Å": 0.4, "film's_largest_move_Å": 2.0}, {"top_eV": 2.21, "top_is": "the highest point of a pull or a band, as no saddle converged", "neighbours_at_the_top_Å": "H 1.59, H 1.60, H 1.64, N 1.92, N 2.21, H 2.24, Si 2.27", "next_site_eV": 1.85, "neighbours_there_Å": "H 1.53, H 1.70, H 1.71, N 1.82, N 2.13", "guest_moves_Å": 2.6, "film's_largest_move_Å": 5.1, "lesser_sites_passed": 1}, {"top_eV": 2.32, "top_is": "the highest point of a pull or a band, as no saddle converged", "neighbours_at_the_top_Å": "H 1.61, N 2.05, Si 2.09, N 2.29, Si 2.67", "next_site_eV": 2.5, "neighbours_there_Å": "H 1.61, H 1.62, N 2.10, Si 2.21, N 2.51, Si 2.65", "guest_moves_Å": 3.5, "film's_largest_move_Å": 1.4, "lesser_sites_passed": 3}, {"top_eV": 3.24, "neighbours_at_the_top_Å": "N 2.01, Si 2.07, N 2.15, N 2.18, N 2.21, N 2.53, Si 2.87", "next_site_eV": 3.45, "neighbours_there_Å": "H 1.60, N 1.98, N 2.07, Si 2.09, N 2.14, Si 2.53", "guest_moves_Å": 4.1, "film's_largest_move_Å": 0.7, "lesser_sites_passed": 4}, {"top_eV": 3.33, "neighbours_at_the_top_Å": "H 1.59, N 1.97, N 2.09, N 2.16, Si 2.22, N 2.58, Si 2.65", "next_site_eV": 2.78, "neighbours_there_Å": "H 1.68, N 2.06, N 2.12, Si 2.14, Si 2.20, N 2.22", "guest_moves_Å": 1.2, "film's_largest_move_Å": 0.7}, {"top_eV": 2.29, "top_is": "the highest point of a pull or a band, as no saddle converged", "neighbours_at_the_top_Å": "H 1.77, N 1.98, N 2.04, N 2.13, Si 2.21, Si 2.87", "next_site_eV": 2.8, "neighbours_there_Å": "N 1.87, N 2.01, N 2.19, Si 2.27, Si 2.42, Si 2.47, Si 2.96", "guest_moves_Å": 2.1, "film's_largest_move_Å": 0.8, "lesser_sites_passed": 1}], "film's_bonds_changed_at_the_end": {"broken": {"Si–H": 1, "Si–N": 1}, "made": {"Si–Si": 1, "Si–N": 1, "Si–H": 1}}, "lasting_change_in_the_film_eV": -0.25}}}, "doubts": ["Some of these results are doubtful; see the notes after them."], "notes_on_the_results": {"doubts": ["At the highest top in cell 2, the state in r²SCAN, r²SCAN+rVV10, PBEsol, HSE06 and DD-PBE0 has a moment of about 4 μB, but the structure was found with 0.", "In cell 2 the single points put the barrier far from the search's own, so an electronic state probably differs."]}, "run_times": ["further relaxations at one charge, in r²SCAN at the searches' cutoff, in our DFT code, 2 runs (125 atoms): 115 to 146 s each on one H100.", "a stretch of the search for hops, in r²SCAN at the searches' cutoff, in our DFT code, 6 runs (125 atoms): 359 to 2,324 s each on one H100.", "bands that could complete a lower chain, in r²SCAN at the searches' cutoff, in our DFT code, 3 runs (125 atoms): 36 to 147 s each on one H100.", "relaxations of the film with the guest taken out, in r²SCAN at the searches' cutoff, in our DFT code, 3 runs (124 atoms): 160 to 265 s each on 4 vCPUs (AMD EPYC 9755).", "single points in r²SCAN, with the search for lower states, in our DFT code, 8 runs (124 to 125 atoms): 46 to 1,333 s each on 8 vCPUs (AMD EPYC 9755).", "searches for saddles and their ends with a learned potential, and not DFT, 4 runs (125 atoms): 316 to 451 s each on one shared H100.", "saddles from proposed paths, in r²SCAN at the searches' cutoff, in our DFT code, 2 runs (125 atoms): 196 to 462 s each on one H100.", "single points in r²SCAN, then r²SCAN+rVV10, then PBEsol, with the search for lower states, in our DFT code, 6 runs (125 atoms): 190 to 341 s each on 8 vCPUs (AMD EPYC 9755).", "single points in HSE06, then DD-PBE0, with the search for lower states, in our DFT code, 6 runs (125 atoms): 28 to 62 s each on one H100."]}